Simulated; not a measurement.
{"formula": "Ca4Ni2Ga3", "space_group": "C2/m", "property": "relaxed structure and formation energy", "method": {"name": "r²SCAN", "program": "dft", "known_error": "On alloys and other crystals with few anions or none in our tests, it missed measured formation enthalpies by 0.05 eV per atom and volumes by 1.5% on average. Its competing phases and elements may have used any of our builds. Put on one zero, their energies agreed within 0.13 meV per atom in nine of ten, but about one magnetic run in fifty ended in another state."}, "notes": ["A learned potential took the relaxation's first steps, and DFT finished it. No distortion of lower symmetry was looked for, except any that an order of spins or orbitals brings, so the crystal may be unstable against one.", "The hull is built from a list of measured and predicted phases of these elements, in the same method. Most of those were relaxed by a learned potential and then loosely by DFT, which in a few left the potential's cell as it was.", "In our tests the cohesive energies of 22 transition metals missed by 0.4 eV per atom on average, and a compound carries its elements' errors in proportion.", "The states at the Fermi level are averaged over about 0.1 eV.", "A label such as Ca1 counts that element's sites, in the structure's order.", "The formation energy is relative to fcc Ca, ferromagnetic fcc Ni and α-Ga.", "Our list of phases has no other structure of this formula, so none was compared."], "structure": {"cell": {"a": 15.626, "b": 3.858, "c": 7.116, "beta": 109.05}, "sites": [["Ca", "4i", 0.2303, 0, 0.1875], ["Ca", "4i", 0.4233, 0, 0.6178], ["Ni", "4i", 0.4158, 0, 0.0518], ["Ga", "2a", 0, 0, 0], ["Ga", "4i", 0.0997, 0, 0.7473]], "relaxed_in": "r²SCAN", "before_relaxation": {"source": "a calculated one from the Alexandria database", "space_group": "C2/m", "cell": {"a": 15.571, "b": 3.931, "c": 7.149, "beta": 108.98}, "sites": [["Ca", "4i", 0.2295, 0, 0.1848], ["Ca", "4i", 0.4224, 0, 0.6208], ["Ni", "4i", 0.4154, 0, 0.0538], ["Ga", "2a", 0, 0, 0], ["Ga", "4i", 0.1003, 0, 0.7417]]}}, "values": {"formation_energy_eV_per_atom": -0.385, "energy_above_hull_meV_per_atom": 68, "cohesive_energy_eV_per_atom": 3.29, "band_gap_eV": 0.0, "states_at_fermi_level_per_eV_per_atom": 0.46, "unenhanced_sommerfeld_coefficient_mJ_per_K2_per_mol_of_atoms": 1.09, "density_g_per_cm3": 3.99, "volume_Å3_per_atom": 22.53, "magnetic_order": "none", "dimensions_of_bonding": 3, "is_polar": false, "nearest_neighbours_Å": {"Ni–Ga": 2.43, "Ca–Ni": 2.83}, "neighbours": {"Ca1": "3 Ni (2 at 3.05 and 1 at 3.34 Å), 4 Ga (1 at 3.13, 2 at 3.19 and 1 at 3.41 Å) and 7 Ca at 3.51 to 3.86 Å", "Ca2": "2 Ni at 2.83 and 3.13 Å, 6 Ga (2 at 3.16, 2 at 3.23 and 2 at 3.24 Å) and 4 Ca (1 at 3.34, 1 at 3.53 and 2 at 3.68 Å)", "Ni": "4 Ga (2 at 2.43 and 2 at 2.46 Å), 5 Ca at 2.83 to 3.34 Å and 1 Ni at 2.95 Å", "Ga1": "4 Ni at 2.43 Å, 2 Ga at 2.74 Å and 6 Ca (4 at 3.23 and 2 at 3.41 Å)", "Ga2": "2 Ni at 2.46 Å (103° apart), 1 Ga at 2.74 Å and 7 Ca at 3.13 to 3.24 Å"}, "lowest_mixture_of_other_formulas": [{"formula": "Ca3Ni4Ga4", "space_group": "I-43m", "share_of_atoms": 0.611, "formation_energy_eV_per_atom": -0.508, "structure_is_from": "the Materials Project"}, {"formula": "Ca28Ga11", "space_group": "Imm2", "share_of_atoms": 0.381, "formation_energy_eV_per_atom": -0.362, "structure_is_from": "the Materials Project"}, {"formula": "Ca8Ga7", "space_group": "P2_13", "share_of_atoms": 0.008, "formation_energy_eV_per_atom": -0.519, "structure_is_by_analogy": true}], "energy_above_that_mixture_meV_per_atom": 68}, "notes_on_the_results": {"notes": ["No lower state came from starting with parallel or opposed spins."]}, "run_times": {"relaxation_and_ground_state": ["The learned potential PET-OMat, first guess at the structure, which DFT may not use (9 atoms): 12 s on 4 vCPUs (AMD EPYC).", "r²SCAN single point, 3 runs (9 atoms): from 13 s (192 k-points, light settings) to 21 s (48 k-points, spin-polarised) on 4 vCPUs (AMD EPYC), summing to 48 s.", "r²SCAN single point, 9 runs: from 6 s (9 atoms, 160 k-points, spin-polarised, light settings) to 19 s (18 atoms, 96 k-points, spin-polarised, light settings) on 16 vCPUs, summing to 2.0 min.", "r²SCAN relaxation, 2 runs (9 atoms): 14 s (200 k-points, 6 steps) and 31 s (450 k-points, 7 steps) on 16 vCPUs (AMD EPYC).", "r²SCAN single point with band energies (9 atoms, 240 k-points, bands at 333 k-points): 15 s on 16 vCPUs (AMD EPYC).", "Together these used 52 vCPU-minutes."]}}